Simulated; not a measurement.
{"formula": "Na2MnSnCl6", "space_group": "R3", "property": "orbital make-up of the electronic states", "method": {"name": "r²SCAN+U+rVV10 (U = 1.7 eV on Mn), with Löwdin's projections of the states", "program": "our DFT code", "known_error": "In our tests on eleven compounds of Cr to Ni, VASP's U, which acts on other orbitals than our DFT code's, gave the d states 1 to 9 points more of the valence edge, in one made the lowest empty state another band's, and moved the d states' centre up by up to 0.4 eV and the anion's p down by up to 0.6 in the five where those were compared, while another choice of orbitals often changes a share by 10 to 60% of itself."}, "notes": ["Our DFT code projects the states on free atoms' orbitals, made orthogonal by Löwdin's method, and our own script averages over energy, so counts and shares are approximate.", "A shell's centre is the mean energy of the middle 80% of its filled states, over all its element's atoms, and its marks are the means around their 10% and 90% points. Its count includes its share of the bonds, so a formally empty shell has one too.", "Energies are from the valence-band top, and states are counted down to −12 eV, or −17 for Sn 5s, Sn 5p and Cl 3p. A shell may have gaps between its marks, so its centre is a mean and needn't be a level. Weight in a distant band can pull a mark far out, and the centre too.", "The U lowers the filled states of the shell that it acts on and raises the empty ones, so these figures depend on its size.", "The shares of the highest filled and the lowest empty state are means over any states that are degenerate with them. Those within 0.3 eV can differ, since a flatter band nearby can outweigh that state.", "The rest of the states lies in shells that aren't named, such as most elements' outer s, or in no orbital, as between the atoms. Most metals' empty p shells aren't projected on, so their neighbours' counts and shares take in part of that weight.", "These states are calculated without spin–orbit coupling, which would split Sn 5p.", "The remaining notes are on the crystal's structure and ground state.", "In our tests on five chlorides and bromides, the gap in r²SCAN with a U was up to 1.5 eV too narrow.", "With spin–orbit coupling a gap in r²SCAN+U+rVV10 is usually too narrow, so it needn't be nearer the real one than the gap without.", "r²SCAN+U+rVV10 can choose the wrong magnetic order, or give one to a crystal that really has none."], "structure": {"cell": {"a": 6.839, "c": 18.466}, "sites": [["Na", "3a", 0, 0, 0], ["Na", "3a", 0, 0, 0.4922], ["Mn", "3a", 0, 0, 0.6921], ["Sn", "3a", 0, 0, 0.1969], ["Cl", "9b", 0.0062, 0.363, 0.4278], ["Cl", "9b", 0.041, 0.6682, 0.2688]], "relaxed_in": "r²SCAN+U+rVV10 (U = 1.7 eV on Mn)", "starting_structure": "a calculated one from the Alexandria database"}, "values": {"filled_shells": {"Mn 3d": {"electrons_per_atom": 5.2, "centre_eV": -3.29, "lower_mark_eV": -4.5, "upper_mark_eV": -1.3}, "Sn 5s": {"electrons_per_atom": 1.9, "centre_eV": -4.6, "lower_mark_eV": -7.3, "upper_mark_eV": -0.2}, "Sn 5p": {"electrons_per_atom": 1.3, "centre_eV": null, "lower_mark_eV": null, "upper_mark_eV": -2.4}, "Cl 3p": {"electrons_per_atom": 5.6, "centre_eV": -2.68, "lower_mark_eV": -4.2, "upper_mark_eV": -1.5}}, "shares_within_0.3_eV_of_the_valence_band_top_percent": {"Cl 3p": 61, "Sn 5s": 27, "Mn 3d": 9, "Sn 5p": 1, "the rest": 2}, "shares_within_0.3_eV_of_the_conduction_band_bottom_percent": {"Sn 5p": 48, "Mn 3d": 29, "Cl 3p": 8, "the rest": 15}, "shares_of_the_highest_filled_state_percent": {"Cl 3p": 62, "Sn 5s": 26, "Mn 3d": 9, "Sn 5p": 1, "the rest": 2}, "shares_of_the_lowest_empty_state_percent": {"Sn 5p": 49, "Mn 3d": 23, "Cl 3p": 7, "the rest": 20}}, "ground_state": {"method": "r²SCAN+U+rVV10", "program": "our DFT code", "energy_above_hull_meV_per_atom": 39, "magnetic_order": "antiferromagnetic"}, "notes_on_the_results": {"notes": ["Part of Sn 5p lies far down, among the s bands, which pull its lower mark down to −14.9 eV, and can pull its centre too, which comes out at −5.19 eV, so neither is given as a value."]}, "run_times": {"this_property": ["Our DFT code, r²SCAN+U+rVV10 single point with density of states (20 atoms, 60 k-points, 450-point k-mesh for the density of states, spin-polarised): 2.1 min on 16 vCPUs (AMD EPYC)."]}}